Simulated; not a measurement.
{"formula": "NiAu6Zn", "space_group": "P4/mmm", "property": "orbital make-up of the electronic states", "method": {"name": "r²SCAN, with Löwdin's projections of the states", "program": "our DFT code", "known_error": "In our tests on 61 crystals, our DFT code and VASP agreed within 0.05 eV on a centre and 1 point on a share nine times in ten, but another choice of orbitals often changes a share by 10 to 60% of itself, and typically moves a centre by 0.1 eV, or by 0.3 for an early metal's d and 0.7 for a metal's p."}, "notes": ["Our DFT code projects the states on free atoms' orbitals, made orthogonal by Löwdin's method, and our own script averages over energy, so counts and shares are approximate.", "The values leave out spin–orbit coupling.", "The remaining notes are on the crystal's structure and ground state.", "r²SCAN can give a metal moments that are too large, or that the real one lacks, and can choose the wrong order."], "caution": "The crystal's structure or ground state is in some doubt; see the notes after the results.", "values": {"filled_shells": null, "shares_at_the_fermi_level_percent": null}, "structure": {"cell": {"a": 5.696, "c": 3.999}, "sites": [["Ni", "1a", 0, 0, 0], ["Au", "2f", 0, 0.5, 0], ["Au", "4k", 0.2478, 0.2478, 0.5], ["Zn", "1c", 0.5, 0.5, 0]], "relaxed_in": "r²SCAN", "starting_structure": "a calculated one from the Alexandria database"}, "ground_state": {"method": "r²SCAN", "program": "our DFT code", "energy_above_hull_meV_per_atom": 64, "magnetic_order": "ferromagnetic", "kind_of_order_is_decided_in_this_method": false}, "notes_on_the_results": {"notes": ["A run for this analysis departs from the ground state's: a moment differs by 0.22 μB. So one of the two isn't converged, or they are in different states. For that reason its figures, which follow, don't count as the crystal's values. Filled states per atom, of the shells that this analysis covers, with their centre, and in brackets their mean energies around the 10% and the 90% mark: Ni 3d, 9.0 electrons at −0.86 eV (−2.66 to −0.41); Au 5d, 9.8 electrons at −4.66 eV (−6.63 to −2.61); Zn 3d, 10.0 electrons at −7.84 eV (−8.04 to −6.79). Energies are from the Fermi level, and states are counted down to −12 eV, or −17 for Zn 3d. A shell may have gaps between its marks, and a little weight in a distant band can pull either one far out.", "A run for this analysis departs from the ground state's: a moment differs by 0.22 μB. So one of the two isn't converged, or they are in different states. For that reason its figures, which follow, don't count as the crystal's values. States at the Fermi level, per eV and per atom of each element: Ni 3d 1.086, Au 5d 0.098 and Zn 3d 0.004. So the states there are 34% Ni 3d, 19% Au 5d and 47% in other orbitals. All the states, of both spins, per eV and atom: 0.394 at the Fermi level. Below it they average 0.395 over 0.3 eV and 0.892 over 1.5 eV, and above it 0.333 and 0.305. Within 1.5 eV of the Fermi level, and averaged over about 0.1 eV, that density is highest (1.75) at −0.65 eV, and stays above half of that from −1.08 to −0.38 eV. It is lowest (0.18) at −1.30 eV.", "The remaining notes are on the crystal's structure and ground state.", "The magnetic order is undecided, since the lowest states are too close to rank with confidence."]}, "run_times": {"this_property": ["Our DFT code, r²SCAN single point with density of states, 2 runs (8 atoms, 2,448-point k-mesh for the density of states, spin-polarised): 40 s (324 k-points) and 90 s (1,400 k-points) on 16 vCPUs (AMD EPYC)."]}}